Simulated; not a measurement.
{"formula": "MgGaAlS4", "space_group": "Imma", "property": "spin–orbit splittings at the band edges", "method": {"name": "r²SCAN with spin–orbit coupling", "program": "dft", "known_error": "In our tests on 11 semiconductors with no atom heavier than tellurium, r²SCAN's split-off energies were typically 5% under the measured ones (in Carrier and Wei, arXiv:cond-mat/0403409), while its gaps are usually too narrow, and its spin splittings have had only one test against measurement (Sakano et al., arXiv:1205.3005)."}, "notes": ["The bands, and so the gap, were made self-consistent with spin–orbit coupling, with no atom moved.", "The crystal has an inversion, which with time reversal keeps every level twofold, so no band's spins are split.", "The remaining notes are on the crystal's structure and ground state.", "The gap in r²SCAN is typically 20 to 30% too narrow, by our tests."], "values": {"r²SCAN_gap_without_the_coupling_eV": 1.33, "r²SCAN_gap_with_the_coupling_eV": 1.33, "valence_top_at": "Γ", "conduction_bottom_at": "Γ", "valence_spin_splitting_meV": 0, "valence_spin_splitting_coefficient_α_eV_Å": 0, "conduction_spin_splitting_meV": 0, "conduction_spin_splitting_coefficient_α_eV_Å": 0}, "structure": {"cell": {"a": 7.135, "b": 7.245, "c": 10.152}, "sites": [["Mg", "4c", 0.25, 0.25, 0.25], ["Ga", "4e", 0, 0.25, 0.6367], ["Al", "4a", 0, 0, 0], ["S", "8h", 0, 0.0083, 0.2361], ["S", "8i", 0.2338, 0.25, 0.0003]], "relaxed_in": "r²SCAN", "starting_structure": "a calculated one from the Alexandria database"}, "ground_state": {"method": "r²SCAN", "program": "dft", "energy_above_hull_meV_per_atom": 42, "magnetic_order": "none"}, "notes_on_the_results": {"notes": ["Without the coupling, neither edge is a threefold level that lies clear of the other bands, so no split-off energy is given."]}, "run_times": {"this_property": ["r²SCAN+SOC single point with band energies (14 atoms, 48 k-points, with a search for the band edges over many further k-points): 15 s on 16 vCPUs (AMD EPYC)."]}}